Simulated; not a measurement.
{"formula": "La12MgAl3", "space_group": "P4/mmm", "property": "relaxed structure and formation energy", "method": {"name": "r²SCAN", "program": "dft", "known_error": "On alloys and other crystals with few anions or none in our tests, it missed measured formation enthalpies by 0.05 eV per atom and volumes by 1.5% on average. Its competing phases and elements may have used any of our builds. Put on one zero, their energies agreed within 0.13 meV per atom in nine of ten, but about one magnetic run in fifty ended in another state."}, "notes": ["A learned potential took the relaxation's first steps, and DFT finished it. No distortion of lower symmetry was looked for, except any that an order of spins or orbitals brings, so the crystal may be unstable against one.", "The hull is built from a list of measured and predicted phases of these elements, in the same method. Most of those were relaxed by a learned potential and then loosely by DFT, which in a few left the potential's cell as it was.", "The states at the Fermi level are averaged over about 0.1 eV.", "A label such as La1 counts that element's sites, in the structure's order.", "The formation energy is relative to double hcp La, hcp Mg and fcc Al.", "Our list of phases has no other structure of this formula, so none was compared."], "values": {"formation_energy_eV_per_atom": -0.173, "energy_above_hull_meV_per_atom": 40, "cohesive_energy_eV_per_atom": 3.9, "band_gap_eV": 0.0, "states_at_fermi_level_per_eV_per_atom": 1.3, "unenhanced_sommerfeld_coefficient_mJ_per_K2_per_mol_of_atoms": 3.05, "density_g_per_cm3": 5.8, "volume_Å3_per_atom": 31.7, "magnetic_order": "none", "dimensions_of_bonding": 3, "is_polar": false, "nearest_neighbours_Å": {"La–Al": 3.49, "La–La": 3.49, "La–Mg": 3.56}, "neighbours": {"La1": "4 Mg at 3.56 Å and 8 La at 3.64 Å [cuboctahedron]", "La2 and La3": "8 La at 3.49 to 3.54 Å and 4 Al at 3.56 Å [cuboctahedron]", "La4": "8 La (2 at 3.49, 4 at 3.56 and 2 at 3.64 Å), 2 Al at 3.49 Å and 2 Mg at 3.64 Å [cuboctahedron]", "La5": "8 La (2 at 3.53, 2 at 3.54 and 4 at 3.56 Å) and 4 Al (2 at 3.53 and 2 at 3.54 Å) [cuboctahedron]", "Mg": "12 La (4 at 3.56 and 8 at 3.64 Å) [cuboctahedron]", "Al1 and Al2": "12 La at 3.49 to 3.56 Å [cuboctahedron]"}, "lowest_mixture_of_other_formulas": [{"formula": "La3Al", "space_group": "P6_3/mmc", "share_of_atoms": 0.75, "formation_energy_eV_per_atom": -0.259, "structure_is_from": "the Materials Project"}, {"formula": "La4Mg", "space_group": "I4/mmm", "share_of_atoms": 0.208, "formation_energy_eV_per_atom": -0.065, "structure_is_from": "the Materials Project"}, {"formula": "LaMg", "space_group": "Pm-3m", "share_of_atoms": 0.042, "formation_energy_eV_per_atom": -0.125, "structure_is_from": "the Materials Project"}], "energy_above_that_mixture_meV_per_atom": 40}, "structure": {"cell": {"a": 5.03, "c": 20.042}, "sites": [["La", "1a", 0, 0, 0], ["La", "1b", 0, 0, 0.5], ["La", "2g", 0, 0, 0.2522], ["La", "4i", 0, 0.5, 0.1312], ["La", "4i", 0, 0.5, 0.3766], ["Mg", "1c", 0.5, 0.5, 0], ["Al", "1d", 0.5, 0.5, 0.5], ["Al", "2h", 0.5, 0.5, 0.2522]], "relaxed_in": "r²SCAN", "before_relaxation": {"source": "a calculated one from the Alexandria database", "space_group": "P4/mmm", "cell": {"a": 5.02, "c": 19.979}, "sites": [["La", "1a", 0, 0, 0], ["La", "1b", 0, 0, 0.5], ["La", "2g", 0, 0, 0.2532], ["La", "4i", 0, 0.5, 0.1312], ["La", "4i", 0, 0.5, 0.3764], ["Mg", "1c", 0.5, 0.5, 0], ["Al", "1d", 0.5, 0.5, 0.5], ["Al", "2h", 0.5, 0.5, 0.2515]]}}, "notes_on_the_results": {"notes": ["Weak moments appear on a coarse mesh of k-points, but the finest leaves only a net 0.09 μB in its cell of 16 atoms, which counts as a trace."]}, "run_times": {"relaxation_and_ground_state": ["The learned potential PET-MAD, first guess at the structure, which DFT may not use (16 atoms): 9 s on 4 vCPUs (AMD EPYC).", "r²SCAN single point, 14 runs (16 atoms): from 20 s (64 k-points, light settings) to 1.9 min (64 k-points, spin-polarised, light settings) on 4 vCPUs (AMD EPYC), summing to 16 min.", "r²SCAN single point, 9 runs: from 21 s (16 atoms, 100 k-points, spin-polarised, light settings) to 2.9 min (16 atoms, 484 k-points, spin-polarised) on 16 vCPUs (AMD EPYC), summing to 9.0 min.", "r²SCAN relaxation, 2 runs (16 atoms, 72 k-points, spin-polarised, 6 steps): 74 to 84 s each on 16 vCPUs (AMD EPYC).", "r²SCAN single point with band energies (16 atoms, 98 k-points, bands at 57 k-points): 18 s on 16 vCPUs (AMD EPYC).", "Together these used 4.3 vCPU-hours."]}}